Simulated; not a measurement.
{"material": "amorphous Hf₀.₈Ti₀.₂O₂ on 4H-SiC", "family": "amorphous insulators on GaN and silicon carbide", "design": {"channel": "4H-SiC", "host": "Hf", "guest": "Ti", "share": 0.2, "nitrogen": 0}, "what": "one cell of amorphous Hf₀.₈Ti₀.₂O₂", "formula": "Hf28Ti7O70", "method": "Quenched from the melt with the learned potential PET-MAD, which also gave the vibrations, and relaxed with its cell in r²SCAN (our DFT code). The gap with vibrations is from one snapshot, so its difference from the gap at rest is noisy. A gap is at Γ. It passes over one filled level for every 20 anions, and up to as many empty ones that are spread over fewer than ten atoms. The optical permittivity is from r²SCAN in VASP.", "check_against_measurements": {"summary": "Barriers for holes were compared with 18 photoemission values from three groups, mostly of simple oxides on GaN. A change of insulator within one group's values was 0.63 eV off, against 1.03 eV for predicting no change, but among the metal oxides alone it was hardly better than predicting no change. Barriers for electrons failed the same check (1.6 eV off, no better than no change), and oxynitrides, the interface's own dipole and the other properties are unchecked.", "properties": {"barrier for holes": {"bar": "missed, with an error in a change of 0.63 eV, where 0.5 was allowed and predicting no change gives 1.03", "least_change_taken_as_resolved": "0.65 eV"}}, "failed": {"barrier for electrons": "an error in a change of 1.63 eV, against a bar of 0.50 and 1.60 for predicting no change"}}, "known_limit": "Against 12 measured cases on GaN and SiC, ten of this method's conduction edges were within about 0.8 eV, as often high as low. MgO's was about 3 eV too low, and that of an oxide of Al and Ti 1.5 eV too high. So a change in the barrier for electrons between insulators was no better than predicting none.", "caveats": ["By our own rule, a cell is partly crystallised if its cations' strongest Bragg peak is over half a perfect crystal's. Glassy ones have 0.15 to 0.4 of it, and some lie between.", "The hybrid's gaps of these glasses can miss those of real films by about 2 eV either way. Silica's is 9.9 eV against a measured 8.9 (Afanas'ev and Stesmans, 2000), and MgO's barriers on GaN are 2.3 eV for holes and 0.1 for electrons, against a measured 1.2 and 2.8 (Supardan and colleagues, 2019)."], "quench_ps": 14.1, "partly_crystallised": false, "density_g_cm3": 7.93, "optical_permittivity_zz": 4.283, "gap_ev": {"r2scan": 3.86, "hse06": 5.079, "dielectric_dependent_pbe0": 5.688, "dielectric_dependent_pbe0_with_vibrations": 5.577}, "cations": {"Hf": {"anions_around": 6.643, "median_bond_angstrom": 2.112}, "Ti": {"anions_around": 5.429, "median_bond_angstrom": 1.943}}, "largest_force_left_ev_angstrom": 0.035, "structure_from_learned_potential": {"lattice_angstrom": [[11.053, 0.0, 0.0], [0.0, 11.053, 0.0], [0.0, 0.0, 11.053]], "sites_fractional": [["O", 0.3635, 0.753, 0.4602], ["O", 0.8946, 0.2364, 0.4572], ["O", 0.1235, 0.1926, 0.2743], ["O", 0.0993, 0.4395, 0.1228], ["O", 0.2569, 0.5006, 0.939], ["O", 0.743, 0.0931, 0.3153], ["O", 0.3809, 0.1027, 0.2808], ["Ti", 0.6899, 0.0258, 0.5299], ["Hf", 0.6447, 0.5838, 0.3806], ["O", 0.099, 0.7036, 0.2199], ["Hf", 0.9534, 0.4731, 0.7768], ["O", 0.8551, 0.0598, 0.6019], ["O", 0.2394, 0.8845, 0.8478], ["Ti", 0.4128, 0.4427, 0.2867], ["Ti", 0.3793, 0.1708, 0.8955], ["O", 0.5655, 0.9856, 0.3963], ["Hf", 0.2453, 0.1525, 0.4361], ["O", 0.8363, 0.6295, 0.4909], ["O", 0.0138, 0.6379, 0.7818], ["O", 0.4436, 0.6279, 0.788], ["Hf", 0.71, 0.5476, 0.9265], ["Hf", 0.6082, 0.0197, 0.9963], ["Hf", 0.8306, 0.0016, 0.786], ["O", 0.6465, 0.9097, 0.1337], ["O", 0.3645, 0.0496, 0.0165], ["O", 0.1305, 0.8649, 0.6531], ["Hf", 0.9539, 0.6628, 0.3383], ["O", 0.5972, 0.1586, 0.1324], ["O", 0.4078, 0.8628, 0.2016], ["O", 0.6463, 0.7541, 0.3011], ["Hf", 0.5327, 0.7411, 0.1442], ["O", 0.6001, 0.6698, 0.5406], ["O", 0.3584, 0.6896, 0.0714], ["O", 0.8907, 0.2309, 0.1056], ["Ti", 0.4074, 0.4789, 0.8411], ["O", 0.5448, 0.2725, 0.3631], ["Hf", 0.2993, 0.9357, 0.6774], ["O", 0.3688, 0.2526, 0.5442], ["O", 0.719, 0.3966, 0.0561], ["Hf", 0.0639, 0.8938, 0.2513], ["O", 0.1042, 0.087, 0.5623], ["O", 0.2734, 0.5246, 0.2514], ["O", 0.89, 0.8036, 0.2337], ["Ti", 0.9438, 0.1031, 0.0066], ["Hf", 0.7572, 0.7482, 0.6059], ["Hf", 0.8994, 0.4208, 0.1042], ["Hf", 0.5441, 0.3257, 0.5428], ["O", 0.7793, 0.0867, 0.954], ["O", 0.0353, 0.7949, 0.4287], ["O", 0.5412, 0.1889, 0.9137], ["Ti", 0.5575, 0.1318, 0.2933], ["O", 0.2626, 0.5426, 0.6133], ["Hf", 0.9839, 0.2161, 0.622], ["Hf", 0.4164, 0.637, 0.5861], ["O", 0.6578, 0.9147, 0.6419], ["O", 0.9654, 0.9421, 0.8965], ["O", 0.9009, 0.8462, 0.6895], ["O", 0.9813, 0.3882, 0.9376], ["O", 0.0423, 0.5151, 0.4012], ["O", 0.6291, 0.1699, 0.5822], ["O", 0.947, 0.3521, 0.2788], ["O", 0.5389, 0.4395, 0.9245], ["Hf", 0.2999, 0.8614, 0.0166], ["Hf", 0.0663, 0.8049, 0.8231], ["O", 0.7793, 0.4609, 0.7898], ["O", 0.4318, 0.8161, 0.6832], ["O", 0.9691, 0.0079, 0.3688], ["O", 0.6026, 0.6842, 0.9849], ["O", 0.3163, 0.318, 0.814], ["O", 0.1778, 0.9554, 0.1165], ["Hf", 0.873, 0.4204, 0.442], ["Ti", 0.5788, 0.3112, 0.0457], ["O", 0.8127, 0.5373, 0.2851], ["O", 0.1043, 0.1678, 0.0001], ["O", 0.694, 0.4236, 0.4771], ["O", 0.5287, 0.5766, 0.2358], ["O", 0.4786, 0.3686, 0.1517], ["O", 0.4792, 0.8733, 0.96], ["Hf", 0.2464, 0.1263, 0.141], ["O", 0.9495, 0.0177, 0.1483], ["O", 0.1413, 0.7412, 0.9846], ["Hf", 0.1382, 0.3926, 0.3051], ["O", 0.9337, 0.1574, 0.7888], ["Hf", 0.557, 0.7827, 0.8216], ["O", 0.7054, 0.687, 0.7724], ["O", 0.3021, 0.2642, 0.0343], ["O", 0.1051, 0.3405, 0.7479], ["O", 0.4715, 0.4949, 0.4432], ["O", 0.4597, 0.4281, 0.676], ["Hf", 0.199, 0.6061, 0.0914], ["Hf", 0.2591, 0.3686, 0.6354], ["Hf", 0.9172, 0.1629, 0.2827], ["Hf", 0.1588, 0.3392, 0.9363], ["O", 0.2063, 0.9656, 0.3502], ["Hf", 0.9934, 0.9307, 0.5391], ["O", 0.1424, 0.3051, 0.5014], ["O", 0.3506, 0.0829, 0.7663], ["O", 0.9312, 0.3988, 0.6121], ["O", 0.3042, 0.3183, 0.3308], ["O", 0.6761, 0.9212, 0.8588], ["Hf", 0.3818, 0.9074, 0.3745], ["O", 0.3455, 0.0189, 0.5216], ["Hf", 0.7526, 0.903, 0.2856], ["O", 0.8594, 0.5765, 0.0166], ["O", 0.7938, 0.8782, 0.4663]]}, "structure_after_r2scan": {"lattice_angstrom": [[10.898, -0.125, 0.073], [-0.125, 11.223, 0.191], [0.073, 0.191, 11.052]], "sites_fractional": [["O", 0.3648, 0.7549, 0.4568], ["O", 0.8943, 0.2338, 0.4546], ["O", 0.1249, 0.1946, 0.2716], ["O", 0.1021, 0.4355, 0.1193], ["O", 0.2636, 0.4996, 0.9373], ["O", 0.7428, 0.0934, 0.3084], ["O", 0.3824, 0.107, 0.2813], ["Ti", 0.6815, 0.0159, 0.5376], ["Hf", 0.6429, 0.5856, 0.3822], ["O", 0.1005, 0.7061, 0.2177], ["Hf", 0.957, 0.4732, 0.7678], ["O", 0.8512, 0.0563, 0.6052], ["O", 0.2311, 0.8977, 0.8509], ["Ti", 0.4132, 0.4479, 0.2869], ["Ti", 0.3828, 0.1723, 0.892], ["O", 0.5647, 0.9839, 0.3967], ["Hf", 0.2469, 0.1538, 0.4354], ["O", 0.8424, 0.6292, 0.5005], ["O", 0.015, 0.6377, 0.7754], ["O", 0.4559, 0.6249, 0.7816], ["Hf", 0.7109, 0.5553, 0.9287], ["Hf", 0.5998, 0.0225, 0.9968], ["Hf", 0.8344, 0.9985, 0.7909], ["O", 0.6475, 0.9128, 0.1323], ["O", 0.3743, 0.0501, 0.0179], ["O", 0.1315, 0.8662, 0.6516], ["Hf", 0.9587, 0.6613, 0.3435], ["O", 0.5935, 0.1601, 0.1301], ["O", 0.4049, 0.8663, 0.1996], ["O", 0.6418, 0.7574, 0.3045], ["Hf", 0.5321, 0.746, 0.1439], ["O", 0.6, 0.6663, 0.5434], ["O", 0.3563, 0.6929, 0.0753], ["O", 0.8952, 0.2292, 0.1021], ["Ti", 0.4111, 0.4779, 0.8344], ["O", 0.5538, 0.2697, 0.3661], ["Hf", 0.2995, 0.9408, 0.6804], ["O", 0.3677, 0.2485, 0.5456], ["O", 0.7203, 0.3932, 0.055], ["Hf", 0.0605, 0.8943, 0.2501], ["O", 0.1033, 0.0868, 0.56], ["O", 0.2698, 0.5237, 0.251], ["O", 0.8872, 0.8017, 0.2417], ["Ti", 0.9418, 0.1043, 0.0058], ["Hf", 0.7597, 0.7433, 0.6071], ["Hf", 0.9025, 0.4179, 0.0968], ["Hf", 0.5457, 0.3176, 0.5454], ["O", 0.7791, 0.086, 0.9552], ["O", 0.0349, 0.7971, 0.4295], ["O", 0.5454, 0.196, 0.9105], ["Ti", 0.5622, 0.1344, 0.2946], ["O", 0.2665, 0.539, 0.6193], ["Hf", 0.9833, 0.2136, 0.6197], ["Hf", 0.4157, 0.6446, 0.5872], ["O", 0.6431, 0.8992, 0.6455], ["O", 0.9633, 0.9337, 0.8996], ["O", 0.8999, 0.8465, 0.6909], ["O", 0.9844, 0.392, 0.932], ["O", 0.0414, 0.5093, 0.3983], ["O", 0.6241, 0.1591, 0.585], ["O", 0.9401, 0.3531, 0.2738], ["O", 0.5397, 0.4441, 0.9259], ["Hf", 0.2959, 0.8621, 0.0171], ["Hf", 0.0626, 0.804, 0.8213], ["O", 0.7823, 0.471, 0.7934], ["O", 0.4191, 0.813, 0.6866], ["O", 0.9661, 0.0072, 0.367], ["O", 0.605, 0.6904, 0.9868], ["O", 0.3147, 0.3157, 0.8139], ["O", 0.1751, 0.9568, 0.1124], ["Hf", 0.8693, 0.4154, 0.4407], ["Ti", 0.5752, 0.314, 0.0456], ["O", 0.8098, 0.5426, 0.2964], ["O", 0.1081, 0.1689, 0.9988], ["O", 0.6911, 0.425, 0.4836], ["O", 0.53, 0.5807, 0.2344], ["O", 0.4827, 0.372, 0.1573], ["O", 0.4761, 0.8716, 0.9583], ["Hf", 0.2499, 0.1232, 0.1408], ["O", 0.944, 0.017, 0.1494], ["O", 0.1417, 0.7368, 0.9794], ["Hf", 0.1375, 0.3898, 0.3043], ["O", 0.9403, 0.1514, 0.7911], ["Hf", 0.5583, 0.7889, 0.8189], ["O", 0.7074, 0.6922, 0.7784], ["O", 0.3099, 0.2617, 0.034], ["O", 0.1057, 0.3407, 0.7454], ["O", 0.4701, 0.4916, 0.4418], ["O", 0.4635, 0.4196, 0.6759], ["Hf", 0.1977, 0.6046, 0.0888], ["Hf", 0.2608, 0.3664, 0.6336], ["Hf", 0.9185, 0.1631, 0.2809], ["Hf", 0.1627, 0.3387, 0.9356], ["O", 0.2041, 0.9693, 0.3453], ["Hf", 0.9932, 0.9304, 0.5374], ["O", 0.1408, 0.3039, 0.5015], ["O", 0.363, 0.0843, 0.7646], ["O", 0.925, 0.3899, 0.6113], ["O", 0.3054, 0.3203, 0.3337], ["O", 0.6702, 0.9314, 0.8581], ["Hf", 0.3794, 0.9102, 0.3712], ["O", 0.3442, 0.0175, 0.5185], ["Hf", 0.752, 0.9047, 0.2865], ["O", 0.8607, 0.577, 0.0225], ["O", 0.7894, 0.8799, 0.471]]}, "run_times": ["r²SCAN and HSE06 on the channel's crystal in our DFT code (8 atoms): 8 s on 16 vCPUs (Intel Xeon).", "melt, quench and vibrations of the glass with PET-MAD, 6 runs (105 atoms): 1,038 to 2,885 s each on 4 vCPUs (AMD EPYC, Intel Xeon).", "r²SCAN relaxation of the glass in our DFT code, 6 runs (105 atoms): 262 to 854 s each on 16 vCPUs (AMD EPYC, Intel Xeon).", "levels of the glass in our DFT code, once with HSE06 and twice with dielectric-dependent PBE0, 6 runs (105 atoms): 416 to 771 s each on 16 vCPUs (AMD EPYC, Intel Xeon).", "melt and quench of the insulator on the channel with PET-MAD, 10 runs (270 atoms): 1,219 to 1,654 s each on 16 vCPUs (AMD EPYC).", "r²SCAN relaxation of the stack in our DFT code, 10 runs (366 atoms): 202 to 742 s each on 16 vCPUs (AMD EPYC, Intel Xeon)."]}